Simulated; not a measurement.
{"formula": "Pd4CuAl5", "space_group": "P4/mmm", "property": "plasma frequency and Fermi velocity", "method": {"name": "r²SCAN", "program": "The DFT code and BoltzTraP2 26.3.1", "known_error": "In our tests on 28 metals, its plasma frequencies missed the measured ones by 13% in the median and were mostly too high, most of all in the magnets Fe and FeSn, at 1.7 and 2.6 times the measured."}, "notes": ["BoltzTraP2 interpolated the bands from 904 irreducible k-points. The sums over the Fermi surface are at 300 K, without spin–orbit coupling. The plasma frequency is Drude's, unscreened. All electrons are taken to have one mean free path λ, which isn't calculated. Correlations that make electrons heavier are left out."], "values": {"plasma_frequency_eV": 6.78, "rms_fermi_velocity_1e5_m_per_s": 9.82, "resistivity_times_mean_free_path_1e-16_ohm_m2": 10.7, "lowest_plasma_frequency_eV": 5.63, "highest_plasma_frequency_eV": 7.28, "resistivity_times_mean_free_path_along_best_axis_1e-16_ohm_m2": 9.38, "resistivity_times_mean_free_path_along_worst_axis_1e-16_ohm_m2": 15.1}, "structure": {"cell": {"a": 3.044, "c": 15.068}, "sites": [["Pd", "2g", 0, 0, 0.194], ["Pd", "2g", 0, 0, 0.3972], ["Cu", "1a", 0, 0, 0], ["Al", "1d", 0.5, 0.5, 0.5], ["Al", "2h", 0.5, 0.5, 0.0955], ["Al", "2h", 0.5, 0.5, 0.2973]], "relaxed_in": "r²SCAN", "starting_structure": "a calculated one from the Alexandria database"}, "ground_state": {"method": "r²SCAN", "program": "dft", "energy_above_hull_meV_per_atom": 28, "magnetic_order": "none"}, "notes_on_the_results": {"notes": ["The plasma frequency is 7.28 eV in the ab plane and 5.63 along c, with a root mean square of 6.78. On their own k-mesh, these sums have 0.25 states per eV and atom at the Fermi level.", "The resistivity times λ is 9.38 × 10⁻¹⁶ Ω m² in the ab plane and 15.1 along c, with a harmonic mean of 10.7."]}, "run_times": {"this_property": ["r²SCAN single point with band energies (10 atoms, 324 k-points, bands at 63 k-points): 12 s on 4 vCPUs (AMD EPYC).", "r²SCAN single point with band energies, 6 runs (10 atoms, 324 k-points): from 7 s (bands at 320 k-points) to 17 s (bands at 904 k-points) on 16 vCPUs (AMD EPYC), summing to 60 s.", "BoltzTraP2, band interpolation and Boltzmann transport, 4 runs (10 atoms): from 12 s (5 bands, 63 irreducible k-points) to 16 s (6 bands, 904 irreducible k-points) on 4 vCPUs (Intel Xeon), summing to 54 s.", "Together these used 20 vCPU-minutes."]}}